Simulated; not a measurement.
{"formula": "CaTiSb(PO4)3", "space_group": "R3c", "property": "electric field gradients and quadrupole couplings", "method": {"name": "r²SCAN", "program": "dft", "known_error": "In our tests on 74 crystals, 83 quadrupole couplings of various elements lay typically 10% from the measured ones, and within 25% four times in five, though small ones can be far off."}, "notes": ["The gradients are for atoms at rest. Vzz is the tensor's principal value of largest size. A coupling is the size of eQVzz/h, for the isotope's tabulated quadrupole moment Q (Stone, IAEA, INDC(NDS)-0833, 2021). A site's number counts its element's sites in the structure's order.", "Spin–orbit coupling is left out, which can move the gradients at and beside Sb. In our tests it moved some heavy elements' by next to nothing, and Bi's in Bi₂Se₃ by over half.", "The remaining notes are on the crystal's structure and ground state.", "The gap in r²SCAN is typically 20 to 30% too narrow, by our tests."], "values": {"sites": {"Ca": {"Vzz_1e21_V_per_m2": -1.45, "asymmetry": 0.0, "isotope": "43Ca", "quadrupole_coupling_size_MHz": 1.43, "highest_NQR_line_MHz": 0.307}, "Ti": {"Vzz_1e21_V_per_m2": -0.76, "asymmetry": 0.0, "isotope": "49Ti", "quadrupole_coupling_size_MHz": 4.52, "highest_NQR_line_MHz": 0.969}, "Sb": {"Vzz_1e21_V_per_m2": -40.1, "asymmetry": 0.0, "Vzz_axis": "along c", "isotope": "121Sb", "quadrupole_coupling_size_MHz": 527, "highest_NQR_line_MHz": 158}, "P": {"Vzz_1e21_V_per_m2": -3.02, "asymmetry": 0.74}, "O1": {"Vzz_1e21_V_per_m2": 9.93, "asymmetry": 0.14, "isotope": "17O", "quadrupole_coupling_size_MHz": 6.15, "highest_NQR_line_MHz": 1.84}, "O2": {"Vzz_1e21_V_per_m2": 8.69, "asymmetry": 0.18, "isotope": "17O", "quadrupole_coupling_size_MHz": 5.38, "highest_NQR_line_MHz": 1.6}, "O3": {"Vzz_1e21_V_per_m2": 11.4, "asymmetry": 0.34, "isotope": "17O", "quadrupole_coupling_size_MHz": 7.06, "highest_NQR_line_MHz": 2.07}, "O4": {"Vzz_1e21_V_per_m2": 9.23, "asymmetry": 0.5, "isotope": "17O", "quadrupole_coupling_size_MHz": 5.71, "highest_NQR_line_MHz": 1.64}}}, "structure": {"cell": {"a": 8.821, "c": 21.826}, "sites": [["Ca", "6a", 0, 0, -0.0014], ["Ti", "6a", 0, 0, 0.1494], ["Sb", "6a", 0, 0, 0.3569], ["P", "18b", 0.0365, 0.2895, 0.2563], ["O", "18b", 0.031, 0.1954, 0.195], ["O", "18b", 0.0609, 0.2578, 0.9407], ["O", "18b", 0.1046, 0.2114, 0.3052], ["O", "18b", 0.1811, 0.483, 0.2503]], "relaxed_in": "r²SCAN", "starting_structure": "a calculated one from the Alexandria database"}, "ground_state": {"method": "r²SCAN", "program": "dft", "energy_above_hull_meV_per_atom": 65, "magnetic_order": "none"}, "notes_on_the_results": {"notes": ["By Löwdin's projections, Sb's p orbital along the axis of Vzz holds 0.77 electrons, and the two across it 0.46 each on average. These counts move charge from anions to cations, so they compare only between sites with like neighbours, and to about 0.03 electron. In our tests such counts followed large changes of a gradient, but not always those of about 10%."]}, "run_times": {"this_property": ["r²SCAN single point with electric field gradients (36 atoms, 108 k-points): 16 s on 16 vCPUs (AMD EPYC).", "r²SCAN single point (36 atoms, 108 k-points): 23 s on 16 vCPUs (AMD EPYC).", "Together these used 10 vCPU-minutes."]}}